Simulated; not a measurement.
{"formula": "LiTbSe2", "space_group": "R-3m", "property": "point defect", "of": {"defect": "As on Se's site"}, "method": {"name": "r²SCAN supercell at one k-point, searched from several starting structures in PBEsol, corrected for its size, and set against HSE06's band edges", "program": "VASP 6.6.1, with our DFT code for the band edges and the permittivity, and pydefect 0.10.1 for the correction", "known_error": "Twenty-four acceptors' levels were 0.26 eV from measured ones on average, and mostly too deep, and localised holes were up to 0.8 eV too deep; formation energies were 0.5 eV off for Schottky and Frenkel pairs, nearly all in halides, and a like calculation of neutral oxygen vacancies was 0.8 eV off."}, "notes": ["Charges from +3 to −1 were calculated, in a supercell of 48 atoms whose images lie 10.7 Å apart. There, at one mean-value k-point, away from Γ, VASP relaxed 17 defect structures with PBEsol, and then, with r²SCAN, the best at each charge that the defect held. A relaxation stops, often at its first step in the second functional, once it is predicted to gain under 4 meV more in the first or 8 meV in the second, and that gain is counted. One that runs out of steps may have up to 50 meV left. The size correction (after Kumagai and Oba) uses a static permittivity of 17 to 21 by axis.", "Aligned by the mean electrostatic potential, HSE06's valence-band top lies 0.28 eV below r²SCAN's, and its conduction-band bottom 0.09 eV above r²SCAN's, whose gap is 1.94 eV with the supercell's settings. The 4f electrons of Tb are held in the core, so any band edge, level or trapping that they would bring is left out. Unless it is said below, a deep level stays put while those edges move, so its depth changes by that edge's shift.", "The remaining notes are on the crystal's structure and ground state.", "Tb is calculated as trivalent, with its 4f electrons held in the core, so their moment and levels are left out. Its PAW file is pslibrary's, regenerated with an added f projector that was set by agreement with VASP.", "The gap in r²SCAN is typically 20 to 30% too narrow, by our tests."], "caution": "Some of these results are doubtful; see the notes after them.", "values": {"host_band_gap_eV": 2.31, "stable_charges": [3, 1, 0, -1], "transition_levels": [{"charges": "+3/+1", "above_valence_band_eV": 0.21, "below_conduction_band_eV": 2.1}, {"charges": "+1/0", "above_valence_band_eV": null, "below_conduction_band_eV": null}, {"charges": "0/-1", "above_valence_band_eV": 0.84, "below_conduction_band_eV": 1.47, "kind": "hole localised at the defect"}], "formation_energy_with_fermi_level_at_valence_band_top_eV": {"+3": 0.71, "+2": 1.3, "+1": 1.13, "0": 1.35, "-1": 2.19}, "formation_energy_with_fermi_level_in_mid_gap_eV": 1.04, "growth_for_these_energies": {"favours_the_defect": "most", "chemical_potentials_from_elements_at_0_K_eV": {"As": -0.05, "Se": -1.4}, "in_equilibrium_with": ["solid Li₂Se from the Materials Project", "solid TbAs from the Materials Project", "solid TbAsSe from the Materials Project"]}, "unpaired_electrons": {"+3": 0, "+1": 2, "0": 1, "-1": 0}}, "structure": {"cell": {"a": 4.074, "c": 19.484}, "sites": [["Li", "3a", 0, 0, 0], ["Tb", "3b", 0, 0, 0.5], ["Se", "6c", 0, 0, 0.2507]], "relaxed_in": "r²SCAN", "starting_structure": "a calculated one from the Materials Project"}, "ground_state": {"method": "r²SCAN", "program": "our DFT code", "energy_above_hull_meV_per_atom": 0, "magnetic_order_without_4f_moments": "none"}, "notes_on_the_results": {"notes": ["The level (+3/+1) takes more than one electron at once (negative U), and there the charge +2 lies 0.38 eV higher. The level (+1/0) isn't settled, since if the localised hole comes out too deep, it comes out too near the valence band. The crossing (+1/−1) doesn't depend on that, and lies 0.53 eV above the valence-band top. At the level (0/−1) the hole is localised on a single As (one with 3 Li and 3 Tb neighbours). Its energy is taken from the orbital that it empties, in the distorted cell with that orbital filled, since r²SCAN would spread it out, and moves with the valence-band top from r²SCAN to HSE06. In our tests holes that spread this far over their neighbours came out 0.2 to 0.3 eV too deep in a cell of the usual size.", "At a charge of −1, it has 3 Li at 2.68 Å and 3 Tb at 2.79 Å, where Se had 3 Li at 2.85 Å and 3 Tb at 2.87 Å. At a charge of +1, with two unpaired electrons and 47% of the atoms' spin on one As, it has 3 Li at 2.87 to 3.03 Å and 3 Tb at 2.99 Å, where Se had 3 Li at 2.85 Å and 3 Tb at 2.87 Å. At a charge of +3, it has 1 Li at 2.45 Å and 2 Se at 2.46 Å, where Se had 3 Li at 2.85 Å and 3 Tb at 2.87 Å (of which 2 Li are now 3.11 to 3.15 Å away and 3 Tb are now 4.15 to 4.87 Å away), and lies 1.9 Å off the site, and one Li atom has moved 1.0 Å away from the defect's site. At a charge of 0 the defect has the localised hole. 40% of its orbital is on one As, with 17% in all on two Tb nearby. The As's 3 bonds to Li, of 2.68 Å, lengthen by between 0.12 and 0.19 Å, and its 3 bonds to Tb, of 2.79 Å, lengthen by 0.09 Å.", "The following capture's numbers are only for information, and aren't settled, since the carrier is loosely trapped, and in GaN such a one's emission came out 0.8 eV too low. At a charge of 0 the defect can capture an electron from the conduction-band bottom, which frees 1.47 eV. The atoms then move, by 2.4 amu^½ Å in mass-weighted distance, and give 0.47 eV to phonons, so the emission peaks at 1.00 eV. Of that relaxation, 0.20 eV is the correction for the cell's size, mostly for the ions' polarisation beyond it. The motion and its forces are only those within the cell. By the forces that set off that motion, the phonons' mean energy is 24 meV, and so the Huang–Rhys factor is 19. That makes the band 0.25 eV wide at half its height in the cold, and 0.38 eV at 300 K. The two states' parabolas cross 0.54 eV up, which is the classical barrier to capture without light. Any error in HSE06's gap passes into these energies.", "That near the valence-band top, and at so high a charge, (+3/+1) may not lie in the gap at all, given the error of the correction for the cell's size.", "These numbers aren't settled, and are only for information. Counted from the valence-band top, the runs put the level (+1/0) at 0.23 eV.", "With the Fermi level less than 0.11 eV below the conduction-band bottom its energy is below zero, so it would form until it had pushed the Fermi level back.", "The level (+3/+1) lies inside r²SCAN's own valence band, and would leave the gap if it moved with that edge to HSE06's. Each charge's spin was chosen at a k-point that splits degenerate levels, and in PBEsol unless another came close there, so a higher one may be the true one. Only the nearest neighbours are listed, so longer bonds may be left out.", "The remaining notes are on the crystal's structure and ground state.", "Learned potentials relaxed some other structures of this formula and put them higher, and DFT didn't calculate them, so one may still be lower."]}, "run_times": {"this_property": ["Our DFT code, r²SCAN single point (4 atoms, 108 k-points): 7 s on 4 vCPUs (AMD EPYC).", "Our DFT code, HSE06 single point with band energies (4 atoms, 108 k-points, bands at 1 k-point): 25 s on 16 vCPUs (AMD EPYC).", "Our DFT code, r²SCAN single point with band energies (4 atoms, 196 k-points, bands at 4 k-points): 8 s on 4 vCPUs (AMD EPYC).", "Our DFT code, r²SCAN DFPT Γ-point phonons, permittivity and Born charges with their ground state (4 atoms, 108 k-points, 864-point k-mesh for the field's response in a reduced basis, 1,176-point k-mesh for the sum of the electric susceptibility): 3.1 min on 4 vCPUs (Intel Xeon 6975P-C).", "Our DFT code, r²SCAN DFPT Γ-point phonons with their ground state (4 atoms, 392 k-points): 1.7 min on 4 vCPUs (Intel Xeon 6975P-C).", "pydefect, finite-size charge corrections, 26 runs: 2 to 4 s each on 4 vCPUs (Intel Xeon), summing to 72 s.", "Its runs, timed or not, include those on the perfect crystal, and any on an element, but not those behind its hull of competing phases."]}}